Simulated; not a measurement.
{"formula": "ScRuSbO6", "space_group": "P4_2nm", "property": "effective masses", "method": {"name": "r²SCAN without spin–orbit coupling or phonons, as the bare bands' conductivity masses, averaged over each edge's carriers at 300 K", "program": "The DFT code and BoltzTraP2 26.3.1", "known_error": "We have no test on magnets or on bands as narrow as its electrons' and holes', whose masses depend strongly on the functional, and whose real carriers often hop as small polarons."}, "notes": ["A carrier's mass is the harmonic mean over directions.", "The distance to the next band is the least at one k-point, among the states within 0.1 eV of the edge.", "Spin–orbit coupling on its heavy atoms can change the masses markedly.", "The moments are held in their order, which a real crystal may have lost at 300 K. Another order, even of nearly the same energy, can halve or double a heavy mass.", "The remaining notes are on the crystal's structure and ground state.", "The magnetic orders were compared without spin–orbit coupling, which is strong on Ru, and can change which is lowest.", "r²SCAN can choose the wrong magnetic order, or give one to a crystal that really has none."], "caution": "Some of these results are doubtful; see the notes after them.", "values": {"electron_mass_mₑ": 4.5, "electron_masses_by_direction_mₑ": {"in the ab plane": 3.4, "along c": 12}, "electron_density_of_states_mass_mₑ": 7.1, "effective_density_of_conduction_states_at_300_K_per_cm3": 4.7e+20, "distance_to_the_next_conduction_band_of_its_spin_eV": 0.0, "hole_mass_mₑ": 12, "hole_masses_by_direction_mₑ": {"in the ab plane": 18, "along c": 7.4}, "hole_density_of_states_mass_mₑ": 22, "effective_density_of_valence_states_at_300_K_per_cm3": 2.7e+21, "distance_to_the_next_valence_band_of_its_spin_eV": 0.0}, "structure": {"cell": {"a": 4.679, "c": 9.415}, "sites": [["Sc", "2a", 0, 0, 0], ["Ru", "2a", 0, 0, 0.3304], ["Sb", "2a", 0, 0, 0.664], ["O", "4c", 0.1866, 0.1866, 0.4956], ["O", "4c", 0.2004, 0.2004, 0.1661], ["O", "4c", 0.2017, 0.2017, 0.8235]], "relaxed_in": "r²SCAN", "starting_structure": "a calculated one from the Alexandria database"}, "ground_state": {"method": "r²SCAN", "program": "dft", "energy_above_hull_meV_per_atom": 39, "magnetic_order": "antiferromagnetic"}, "notes_on_the_results": {"notes": ["The gap of these bands, 0.94 eV, is well under HSE06's, 2.47, so their edges may be other states than the real ones, or have other shapes.", "The magnetic cell is twice as large as the crystal's primitive cell. That folds the bands, so the next band can be the same one, brought from another wavevector.", "The remaining notes are on the crystal's structure and ground state.", "Without a U, the gap in r²SCAN of a compound with moments on an open d shell can be several times too narrow."]}, "run_times": {"this_property": ["r²SCAN single point with band energies, 7 runs (36 atoms, 100 k-points, spin-polarised): from 34 s (bands at 2 k-points) to 5.5 min (bands at 320 k-points) on 16 vCPUs (AMD EPYC), summing to 17 min.", "BoltzTraP2, band interpolation and Boltzmann transport (36 atoms, 16 bands, 207 irreducible k-points): 12 s on 4 vCPUs (Intel Xeon).", "Together these used 4.5 vCPU-hours."]}}